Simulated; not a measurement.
{"formula": "NbOF3", "space_group": "P2_12_12_1", "property": "Bader charges", "method": {"name": "r²SCAN, with Bader's analysis of the density", "program": "our DFT code", "known_error": "In our tests on over 100 crystals, our DFT code's and VASP's mean charges of an element differed by 0.01 e in the median, and by about 0.3 e at most, in perchlorates, where our DFT code's match a calculation with all the electrons."}, "notes": ["Sites are numbered by element in the order of the structure's list, and are given only where an element's atoms differ by 0.05 e or more.", "A Bader charge is not an oxidation state: in a salt it's usually smaller, and in an alloy it also counts how the atoms share the space.", "Our own script averages the atoms' charges, and gives any maximum of the density on a bond between two like atoms of a non-metal or metalloid to those atoms.", "The remaining notes are on the crystal's structure and ground state.", "In a wide-gap oxide of Ti, V, Nb, Ta, Mo or W, the gap in r²SCAN is typically 0 to 15% below the measured edge of absorption, by our tests."], "structure": {"cell": {"a": 4.983, "b": 5.74, "c": 9.299}, "sites": [["Nb", "4a", 0.1484, 0.0887, 0.1433], ["O", "4a", 0.0149, 0.38, 0.2425], ["F", "4a", 0.027, 0.8749, 0.7385], ["F", "4a", 0.1473, 0.6592, 0.4954], ["F", "4a", 0.2119, 0.1161, 0.5071]], "relaxed_in": "r²SCAN", "starting_structure": "a calculated one from the Materials Project"}, "values": {"mean_charges_e": {"Nb": 3.04, "O": -1.07, "F": -0.66}, "charges_of_unlike_sites_e": {"F1": -0.63, "F2": -0.72, "F3": -0.63}, "mean_basin_volumes_Å3": {"Nb": 9.0, "O": 14.7, "F": 14.3}}, "ground_state": {"method": "r²SCAN", "program": "our DFT code", "energy_above_hull_meV_per_atom": 0, "magnetic_order": "none"}, "run_times": {"this_property": ["Our DFT code, r²SCAN single point with Bader charges (20 atoms, 144 k-points): 32 s on 4 vCPUs (AMD EPYC)."]}}